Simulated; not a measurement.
{"molecule": "Ni(EtCp)F", "what": "The cross section and rate for the ionisation of (ethylcyclopentadienyl)fluoronickel by electrons, with its polarisability, in the gas", "formula": "C7H9FNi", "ligands": {"EtCp": "ethylcyclopentadienyl"}, "about": "Each species is calculated as one molecule in vacuum, in its lowest form found. Molecules are chosen to fill series, and some have never been made.", "series": ["The ions of M(EtCp)F, in the gas", "The ions of NiFX, in the gas", "The ions of Ni(EtCp)X, in the gas", "The ions of Ni(EtCp)₂₋ₙFₙ, in the gas"], "method": {"structure": "The lowest form found of the neutral, a triplet, from starts that the learned potential OrbMol-v2 proposed. It was relaxed in ωB97X-D3(BJ), in PySCF.", "cross_section": "The binary-encounter-Bethe (BEB) model of Kim and Rudd (Phys. Rev. A 50, 3954), a formula with no fitted constant, on the binding and kinetic energies of Hartree–Fock orbitals from PySCF 2.15.1. Those are in def2-TZVP. The level with the largest share (94%) of the orbital that ωB97X-D3(BJ)'s ion lacks is moved to ωB97M-V's vertical ionisation energy, as is any that lies above that, and the others keep Hartree–Fock's energies, which are often too deep. The rates depend strongly on those levels, so they're rougher than the peak. It's the total over all the ions that a collision gives, but leaves out excitation followed by autoionisation. Orbitals of like energies are listed together. Atoms beyond Ne have that basis uncontracted, and SBKJC core potentials, after Huo and Kim (Chem. Phys. Lett. 319, 576). Ionisation from those cores is left out.", "on_G₀W₀'s_levels": "The same sum, on ωB97X-D3(BJ)'s orbitals in that basis, with their binding energies from PySCF's G₀W₀ (density-fitted, by analytic continuation), and with no level moved. Each estimates a band of the photoelectron spectrum, without spin–orbit coupling, though beyond about 20 eV a real band often breaks up into satellites. Levels that DFT puts deeper than 40 eV only keep DFT's energies, and are marked so. A level's make-up is Löwdin's, in the free atoms' orbitals. Each spin has levels of its own, which only roughly stand for the ion's multiplets.", "dipole_and_polarisability": "ωB97M-V without its VV10 term, in PySCF, with all electrons in x2c-TZVPPall and diffuse functions. The polarisability is the electronic part alone, from the dipole in small static fields."}, "checks_against_measurements": ["On 1 measured peak cross section of a transition metal's compound, BEB on Hartree–Fock's levels is off by 0.30 Å² (2.0%), but that is too few to judge. BEB on G₀W₀'s levels is off by 9.7%.", "The rates, and the cross sections away from the peak, aren't checked.", "On 23 measured first photoelectron bands of transition metals' compounds (mostly closed shells), G₀W₀ is off by a mean of 0.25 eV (2.6%) and at most 0.7 eV, which passes the limit of 5% that was set beforehand. Their deeper levels aren't checked.", "On 16 measured polarisabilities (of hydrides, halides, three metallocenes and OsO4), ωB97M-V is off by a mean of 0.31 Å³ (3.6%), which passes the limit of 6% that was set beforehand, as do its trends. It had no case like this one, so this counts as unchecked."], "doubts": ["Some of these results are doubtful; see the notes after them."], "vertical_ionisation_energy_eV": {"ωB97M-V": 8.49, "PBE0-D3(BJ)": 8.42, "r²SCAN-D4": 8.13, "B2GP-PLYP-D3(BJ)": 8.64}, "Hartree–Fock_orbitals_[binding_eV,kinetic_eV,electrons]": [[8.9, 39.0, 1, "moved to the ionisation energy"], [9.1, 37.6, 1], [9.4, 35.3, 1], [9.8, 34.3, 1], [13.3, 32.9, 2], [13.6, 36.1, 2], [13.9, 41.6, 1], [14.0, 35.9, 1], [14.3, 115.0, 1], [14.6, 93.4, 2], [14.7, 75.1, 3], [14.8, 47.8, 1], [14.9, 60.4, 1], [15.3, 39.1, 4], [15.5, 39.3, 2], [16.1, 70.1, 1], [16.2, 31.9, 1], [16.5, 177.1, 1], [16.7, 203.4, 1], [17.0, 26.3, 1], [17.0, 31.6, 1], [18.3, 131.1, 2], [18.8, 227.8, 1], [18.9, 148.6, 1], [19.3, 72.9, 1], [19.9, 130.8, 1], [20.3, 47.0, 1], [20.6, 115.8, 1], [20.8, 38.2, 1], [20.9, 56.1, 1], [21.2, 224.7, 2], [23.3, 36.2, 1], [23.4, 41.5, 1], [26.2, 40.4, 1], [26.6, 44.0, 3], [28.9, 36.9, 2], [32.7, 38.1, 2], [39.6, 105.3, 2], [86.3, 125.5, 3], [93.4, 127.6, 3], [132.9, 66.2, 1], [138.9, 66.9, 1], [306.0, 435.9, 14], [712.4, 1013.4, 2]], "BEB_cross_section_Å²": {"10 eV": 0.261, "12 eV": 0.875, "15 eV": 1.96, "20 eV": 5.31, "30 eV": 10.8, "50 eV": 16.1, "70 eV": 17.7, "100 eV": 17.8, "200 eV": 15.0, "500 eV": 9.36, "1000 eV": 5.84}, "its_peak": {"eV": 86, "Å²": 17.9}, "BEB_rate_coefficient_for_Maxwellian_electrons_m³_per_s": {"kT = 2 eV": {"value": 4.4e-16, "with_the_methods'_highest_and_lowest_ionisation_energies": [4.3e-16, 4.8e-16]}, "kT = 3 eV": {"value": 3.2e-15, "with_the_methods'_highest_and_lowest_ionisation_energies": [3.2e-15, 3.4e-15]}, "kT = 5 eV": {"value": 2e-14, "with_the_methods'_highest_and_lowest_ionisation_energies": [2e-14, 2.1e-14]}, "kT = 10 eV": {"value": 1.1e-13, "with_the_methods'_highest_and_lowest_ionisation_energies": [1.1e-13, 1.1e-13]}}, "on_G₀W₀'s_levels": {"G₀W₀_levels_[binding_eV,kinetic_eV,electrons,make-up]": [[8.5, 63.2, 1, "84% C 2p"], [8.8, 65.2, 1, "86% C 2p"], [9.5, 58.2, 1, "75% C 2p"], [9.8, 54.4, 1, "80% C 2p"], [10.1, 221.9, 2, "92% Ni 3d"], [10.2, 175.0, 1, "56% Ni 3d, 33% F 2p"], [11.1, 159.8, 1, "44% Ni 3d, 44% F 2p"], [12.0, 109.6, 2, "69% F 2p"], [12.0, 143.7, 1, "51% Ni 3d, 35% C 2p"], [12.0, 162.7, 1, "62% Ni 3d, 21% C 2p"], [12.3, 58.3, 1, "54% C 2p, 32% H 1s"], [12.3, 136.5, 1, "48% Ni 3d, 29% C 2p"], [12.4, 55.4, 1, "36% F 2p, 35% C 2p"], [12.4, 86.7, 1, "85% F 2p"], [12.5, 67.9, 1, "48% F 2p, 30% C 2p"], [12.7, 37.0, 1, "65% C 2p, 29% H 1s"], [12.9, 69.9, 1, "64% C 2p"], [13.0, 42.2, 1, "72% C 2p"], [13.6, 68.5, 1, "52% C 2p, 23% F 2p"], [13.6, 76.7, 1, "53% C 2p"], [13.7, 44.2, 1, "69% C 2p"], [13.7, 51.8, 1, "69% C 2p"], [13.7, 88.9, 1, "49% C 2p, 24% Ni 3d"], [13.8, 61.6, 1, "60% C 2p, 20% H 1s"], [14.1, 48.0, 1, "66% C 2p"], [14.3, 37.3, 1, "68% C 2p, 26% H 1s"], [14.4, 104.9, 1, "42% C 2p, 36% Ni 3d"], [14.4, 150.6, 1, "58% Ni 3d, 24% C 2p"], [14.5, 56.7, 1, "56% C 2p"], [14.5, 79.2, 1, "46% C 2p"], [14.9, 93.8, 1, "43% C 2p, 30% Ni 3d"], [15.0, 40.0, 1, "66% C 2p"], [15.7, 27.0, 1, "69% C 2p, 22% H 1s"], [15.7, 31.1, 1, "70% C 2p"], [17.3, 36.5, 2, "60% C 2p, 20% H 1s"], [18.4, 35.0, 3, "52% C 2p, 24% H 1s"], [18.7, 37.1, 1, "51% C 2p, 24% C 2s"], [20.8, 37.0, 2, "38% C 2s, 31% C 2p"], [22.9, 42.3, 4, "54% C 2s, 29% C 2p"], [25.0, 37.5, 2, "60% C 2s, 20% C 2p"], [27.7, 38.7, 2, "64% C 2s, 25% C 2p"], [33.6, 106.9, 2, "94% F 2s"], [74.2, 125.2, 3, "100% Ni 3p", "DFT's"], [76.9, 126.4, 3, "100% Ni 3p", "DFT's"], [115.3, 65.9, 1, "99% Ni 3s", "DFT's"], [117.8, 66.4, 1, "99% Ni 3s", "DFT's"], [280.2, 435.5, 14, "99% C 1s", "DFT's"], [671.3, 1012.9, 2, "100% F 1s", "DFT's"]], "BEB_cross_section_Å²": {"10 eV": 0.19, "12 eV": 0.73, "15 eV": 2.42, "20 eV": 6.35, "30 eV": 12.6, "50 eV": 18.6, "70 eV": 20.4, "100 eV": 20.6, "200 eV": 17.6, "500 eV": 11.1, "1000 eV": 6.92}, "its_peak": {"eV": 88, "Å²": 20.7}, "BEB_rate_coefficient_for_Maxwellian_electrons_m³_per_s": {"kT = 2 eV": 4.5e-16, "kT = 3 eV": 3.6e-15, "kT = 5 eV": 2.3e-14, "kT = 10 eV": 1.3e-13}, "agreement": "Its first level, at 8.53 eV, is within 1% of ωB97M-V's vertical ionisation energy. Its peak is 16% above that on Hartree–Fock's levels, and its rate at kT = 3 eV is 11% above theirs."}, "in_ωB97M-V": {"dipole_moment_D": 3.61, "mean_polarisability_Å³": 14.6}, "atoms_in_ωB97X-D3(BJ)_Å": "Ni 0.000 0.000 0.000; C -0.852 -1.861 0.653; C -1.423 -1.509 -0.608; C -1.313 -2.287 -1.893; C 0.115 -2.732 -2.220; C -2.088 -0.258 -0.434; C -1.933 0.156 0.922; C -1.168 -0.838 1.595; H -0.255 -2.750 0.857; H -1.709 -1.666 -2.713; H -1.974 -3.169 -1.829; H 0.788 -1.863 -2.302; H 0.518 -3.395 -1.439; H 0.146 -3.283 -3.173; H -2.605 0.295 -1.219; H -2.312 1.079 1.359; H -0.858 -0.811 2.639; F 1.481 0.661 -0.699", "notes_on_the_results": {"doubts": ["In ωB97M-V, Ni(EtCp)F⁺ at the neutral's structure is a mixture of spins (⟨S²⟩ is 1.27, against 0.75 for a pure doublet), and no energy is corrected for that."]}, "run_times": ["ωB97X-D3(BJ) relaxations of a neutral species, with its vibrations, and its single points in four functionals and with spin–orbit coupling, and its ions at that structure, its Hartree–Fock orbitals and its dipole in small fields, in PySCF (18 atoms): 2,982 s on 8 vCPUs (AMD EPYC).", "ωB97X-D3(BJ) single points of a neutral and its cation, with the neutral's Hartree–Fock orbitals and G0W0 levels, in PySCF (18 atoms): 475 s on 8 vCPUs (AMD EPYC)."]}